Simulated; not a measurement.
{"formula": "CsLiCrO4", "space_group": "P2_1/c", "property": "lattice thermal conductivity", "of": {"temperature_K": 300}, "method": {"name": "the phonons' Boltzmann equation with three-phonon, four-phonon and isotope scattering, and wave-like tunnelling between branches, on forces from r²SCAN", "program": "The DFT code, phono3py 4.13 and FourPhonon 1.3, with our own scripts for the force constants", "known_error": "In our tests near 300 K, some in PBEsol, crystals that were too anharmonic for this method or had imaginary modes came out at 0.3 to 4 times the measured value."}, "notes": ["The crystal is taken as perfectly ordered, and any mixing of its elements on one kind of site, as in a solid solution, would usually lower the conductivity, and greatly if their masses differ widely.", "An element's sites are numbered in the order in which the structure lists them.", "Wavevectors q are in the reciprocal axes of the conventional cell.", "The remaining notes are on the crystal's structure and ground state.", "In a chromate or an alkali metal's vanadate, the gap in r²SCAN can be too wide, as four were by 15 to 23% in our tests."], "caution": "Some of these results are doubtful; see the notes after them.", "values": {"conductivity_W_per_m_K": null}, "structure": {"cell": {"a": 5.593, "b": 9.068, "c": 11.186, "beta": 120.21}, "sites": [["Cs", "4e", 0.0466, -0.0015, 0.274], ["Li", "4e", 0.3518, 0.1865, 0.0909], ["Cr", "4e", 0.3153, 0.7062, 0.5722], ["O", "4e", 0.0058, 0.7438, 0.949], ["O", "4e", 0.3334, 0.5264, 0.5793], ["O", "4e", 0.3699, 0.7293, 0.221], ["O", "4e", 0.4531, 0.2286, 0.4632]], "relaxed_in": "r²SCAN", "starting_structure": "a calculated one from the Materials Project"}, "ground_state": {"method": "r²SCAN", "program": "dft", "energy_above_hull_meV_per_atom": 0, "magnetic_order": "none"}, "notes_on_the_results": {"notes": ["The conductivity isn't settled, since the calculation gives its phonons a mean width of 20.7% of their frequencies, counting none as over 100%, which is too wide for the method, whose limit is 8%. That width may be the method's error, since the crystal has stiff bonds, with phonons up to 1005 cm⁻¹, and where such bonds swing, as in a molecular ion, this method can overstate four-phonon scattering. Without four-phonon scattering, whose calculated rates are unsure once they are so high, the mean width would be 5.3%. The fitted force constants give no imaginary phonon.", "The solution itself came to 0.48 W/(m K), as a mean over directions. That and the figures below may be far off, and count as no values. In our tests, crystals that were too anharmonic mostly came out at 0.4 to 0.9 times their measured conductivities, but CuI at 4 times. The force constants were fitted to the forces in 70 randomly displaced supercells, with Born charges found by perturbation theory with r²SCAN.", "By direction, the solution came to 0.52 W/(m K) along a, 0.43 along b and 0.50 along c.", "The heat capacity is 1.76 MJ/(m³ K). In displacements as large as classical thermal motion's, the cubic forces are 16% of the harmonic ones. The strongest bonds set that figure, which says little of a loosely held atom. Over all the modes, most of which carry little heat, the phonons' widths are on average 20.7% of their frequencies, and would be 5.3% without four-phonon scattering. Four-phonon collisions make 58% of the scattering of those that carry the heat.", "Half of the heat is carried by phonons below 40 cm⁻¹, and nine tenths below 395, in a spectrum that reaches 1005 and whose widest gap runs from 503 to 905. Half is carried by free paths of over 0.53 nm, in modes that hold 3.0% of the heat capacity. Half is carried by phonons that are faster than 1.2 km/s, and half by those that live longer than 0.68 ps. These medians follow whichever modes still carry the heat, so more scattering can raise them.", "By frequency, in steps of 50 cm⁻¹ from zero, the shares of the heat are 54, 9, 9, 2, 0, 0, 4, 11 and 5%, with 5% above 450. By branch, counted from the lowest at each wavevector, the first 6 carry 15, 22, 11, 2, 2 and 1%, and the other 78 together 47%.", "These are the 8 modes with the largest shares of the heat on this mesh of 225 wavevectors, each with its number of equivalent wavevectors, its frequency, speed and lifetime, and their joint share: branch 2 at q = (0, 1/5, 0), ×2, 15 cm⁻¹, 2.0 km/s, 6.8 ps, 3.7%; branch 3 at q = (1/9, 0, −1/45), ×2, 24 cm⁻¹, 3.1 km/s, 2.7 ps, 3.4%; branch 2 at q = (0, 1/5, 1/5), ×4, 16 cm⁻¹, 1.5 km/s, 6.0 ps, 3.1%; branch 2 at q = (1/9, 0, −2/9), ×2, 13 cm⁻¹, 1.7 km/s, 7.0 ps, 2.5%; branch 3 at q = (0, 0, 1/5), ×2, 25 cm⁻¹, 3.5 km/s, 1.7 ps, 2.5%; branch 1 at q = (1/9, 0, −1/45), ×2, 11 cm⁻¹, 1.7 km/s, 5.2 ps, 2.0%; branch 2 at q = (1/9, 0, −1/45), ×2, 15 cm⁻¹, 1.9 km/s, 4.2 ps, 1.9%; branch 2 at q = (1/9, 1/5, −2/9), ×4, 19 cm⁻¹, 1.8 km/s, 2.6 ps, 1.8%. The modes nearest Γ also stand for the longer waves that the mesh misses, so their shares, and those of the lowest frequencies, depend on the mesh. The four-phonon rates are sampled at random, so the lifetime and share of a mode that is scattered mostly that way can be far off.", "It would be 46% higher without four-phonon scattering, the same with one isotope of each element, and the same by relaxation times, which treat every collision as resisting the flow. Tunnelling between modes gives 78% of it, or 0.37 W/(m K), which is left out of the shares of the heat above. Our own correction for the longest sound waves, which phono3py's mesh samples poorly, gives 3% of the conductivity. In grains of 100 nm, whose walls scatter every phonon, it is 0.48 W/(m K), or 100% as much. That includes 0.37 W/(m K) of tunnelling, which was calculated again with the walls' scattering added to the modes' widths. Of the heat in those grains, tunnelling aside, half is carried below 43 cm⁻¹ and nine tenths below 397, and the lowest three branches carry 47%. With tunnelling, the conductivity within such a grain is 0.51 W/(m K) along a, 0.42 along b and 0.50 along c. Tunnelling isn't calculated again for the mean values without four-phonon scattering and with one isotope of each element, but is held at 0.37 W/(m K).", "By the fitted force constants, the lowest optical mode at Γ is 29 cm⁻¹, with 57% of its kinetic energy on Cs, 29% on O (12% on O4 and 11% on O3) and 12% on Cr; and the lowest mode of the waves that double the cell, at q = (0, 0, 1/2), is 19 cm⁻¹, with 62% of its kinetic energy on Cs, 24% on O (10% on O1) and 12% on Cr. Under 40 cm⁻¹ the fit can be off by tens of cm⁻¹, and can hide a weak instability. A mode can be low because its atoms are heavy, so these shares needn't show which atom is held most loosely.", "At 300 K its phonons are strongly damped. Heat then also shifts their frequencies, which is left out, and can change the value by a third or more. The widths and the four-phonon share may be too high, and the conductivity too low, since the crystal has stiff bonds, with phonons up to 1005 cm⁻¹, and where such bonds swing, as in a molecular ion, this method can overstate four-phonon scattering.", "A separate calculation of its harmonic spectrum, by frozen waves, found no imaginary mode at its own wavevectors."]}, "run_times": {"this_property": ["Drawing of randomly displaced supercells: 2 s on 4 vCPUs (AMD EPYC).", "r²SCAN single point, 74 runs: from 8 s (84 atoms, 3 k-points) to 40 s (140 atoms, 4 k-points) on 16 vCPUs, summing to 23 min.", "r²SCAN DFPT permittivity and Born charges with their ground state (28 atoms, 24 k-points, further k-points of its own for the field's response): 19 s on 16 vCPUs (AMD EPYC).", "phono3py and FourPhonon, phonon Boltzmann transport with three-phonon scattering and randomly sampled four-phonon processes, after a fit of force constants to given forces (28 atoms, 225 three-phonon q-points): 9.8 min on 16 vCPUs (AMD EPYC).", "Together these used 8.7 vCPU-hours."]}}